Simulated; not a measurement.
{"material": "amorphous Si₄₇B₂₉Al₁₆Ge₈ oxide", "nominal_atomic_percent": {"Al": 5.77, "B": 10.45, "Ge": 2.88, "O": 63.96, "Si": 16.94}, "how_its_cells_were_made": "The learned potential PET-MAD-S 1.6 cooled 6 melts of about 100 atoms (starting temperature 4000 to 4500 K) at 110 to 120 K/ps, with its pressure corrected to DFT's, to 45% of their starting temperature, and then to 300 K in a few ps. VASP, in r²SCAN+rVV10 without spin, then relaxed each glass's atoms and volume at 0 K. Springs kept the hot anions from pairing. So fast a quench leaves more disorder than a real glass has, and the composition may really crystallise or unmix.", "cell": "Number 5 of 6. One cell's values scatter about the glass's.", "atoms_in_the_cell": {"Al": 5, "B": 11, "Ge": 3, "O": 64, "Si": 17}, "structure": {"method": "A learned potential's quench, last relaxed in r²SCAN+rVV10 by our DFT code.", "cubic_cell_side_angstrom": 11.378, "positions_angstrom": {"Al": [[2.36, 4.9, 5.96], [6.6, 3.13, 9.46], [7.12, 1.59, 7.19], [9.67, 10.96, 6.24], [7.84, 10.06, 4.21]], "B": [[4.37, 10.18, 10.03], [8.89, 1.09, 8.71], [0.76, 8.06, 3.62], [3.25, 0.16, 4.55], [4.85, 0.36, 6.35], [9.94, 1.19, 4.06], [4.54, 1.41, 9.84], [8.93, 8.27, 6.59], [10.63, 0.15, 1.78], [5.75, 10.73, 2.44], [2.49, 8.81, 10.49]], "Ge": [[9.08, 7.99, 9.46], [0.73, 9.23, 1.29], [6.53, 0.96, 0.44]], "O": [[3.81, 8.28, 4.86], [4.32, 5.84, 2.11], [5.37, 3.11, 4.54], [0.26, 6.8, 3.65], [5.42, 11.22, 1.17], [7.6, 2.53, 5.88], [4.72, 0.09, 9.75], [6.49, 7.14, 2.65], [2.0, 11.11, 4.66], [5.12, 6.46, 9.09], [6.88, 11.11, 3.06], [8.8, 6.33, 3.62], [7.9, 2.07, 8.85], [11.36, 10.87, 6.35], [4.79, 9.88, 2.99], [8.52, 7.05, 1.12], [5.62, 2.26, 2.15], [1.6, 8.48, 2.6], [11.11, 4.23, 3.33], [5.59, 2.05, 10.58], [0.86, 4.0, 5.73], [5.75, 2.79, 7.91], [5.88, 6.65, 0.13], [8.55, 7.05, 6.16], [4.26, 8.16, 7.34], [8.84, 9.44, 5.86], [7.77, 3.18, 3.4], [10.35, 2.22, 4.85], [1.31, 8.67, 11.13], [7.67, 2.27, 0.82], [9.13, 0.17, 4.63], [5.13, 9.17, 9.55], [10.39, 1.03, 2.79], [0.48, 10.91, 1.69], [2.91, 7.84, 9.64], [7.13, 5.04, 5.2], [9.67, 11.32, 0.84], [9.22, 9.49, 10.32], [6.89, 4.71, 9.94], [6.43, 9.28, 5.01], [7.51, 7.28, 9.46], [6.63, 4.67, 1.59], [1.81, 5.35, 2.09], [10.13, 6.95, 10.38], [7.45, 11.3, 10.79], [3.42, 3.41, 2.62], [9.72, 4.72, 5.5], [9.69, 0.63, 9.68], [3.72, 1.13, 3.75], [10.84, 5.81, 1.24], [10.57, 8.45, 1.25], [2.28, 6.58, 6.48], [9.51, 8.43, 7.84], [6.09, 0.24, 6.79], [0.4, 8.94, 4.6], [3.66, 2.17, 9.15], [8.78, 0.56, 7.44], [3.95, 1.33, 6.66], [8.48, 8.9, 3.09], [3.34, 3.91, 7.06], [3.13, 5.2, 4.44], [2.07, 9.25, 6.57], [3.2, 9.98, 10.69], [4.3, 10.85, 5.34]], "Si": [[4.09, 2.67, 7.63], [4.94, 9.37, 4.52], [0.3, 5.54, 2.59], [10.06, 7.05, 0.62], [4.5, 2.48, 3.32], [6.42, 6.24, 10.04], [3.17, 5.0, 2.88], [4.37, 7.86, 8.91], [8.58, 5.8, 5.13], [5.81, 6.08, 1.63], [9.04, 10.99, 10.8], [1.1, 10.05, 5.57], [3.05, 7.96, 6.3], [6.96, 3.48, 4.8], [6.99, 3.18, 2.0], [8.09, 7.44, 2.66], [10.91, 3.78, 4.88]]}}, "density": {"method": "The volume that VASP's r²SCAN+rVV10 gave after the learned potential's quench.", "known_error": "It was 4% from the measured density (root mean square) in 45 oxide glasses and dense films.", "g_per_cm3": 2.22}, "thermal_conductivity": {"method": "Calculated by the harmonic theory of Allen and Feldman, in r²SCAN+rVV10 without spin, by our plane-wave PAW DFT code. That relaxed the cell's atoms again at its volume, to 0.003 eV/Å, and found its force constants by perturbation theory, at 500 eV and Γ. They were interpolated to 4×4×4 wavevectors, with the long-ranged forces of the Born charges. A mode's diffusivity sums its couplings to the others by the heat flux, and we gave that sum's delta function a Gaussian's standard deviation of 1.6 meV, which is four spacings of the lower half of the modes. The modes have Bose–Einstein statistics, and the structure is frozen at every temperature. Anharmonicity, the long free paths of sound waves, any electrons' heat and a film's interfaces are left out.", "known_error": "It usually reads low, and it failed its check on films. For about 55 bulk oxide glasses at room temperature, it gave a median 0.8 of the measured value, and 0.65 to 1.1 for eight in ten. About a quarter of those were measured as diffusivities, which we multiplied by our own heat capacities. For 19 oxide and nitride films the median was 0.8 too, but that range was 0.5 to 1.6, and it predicted the changes between one laboratory's films no better than assuming none. In–Zn and In–Ga–Zn oxides read 0.45 to 0.75, and no oxide of Hf or Zr could be checked. Other temperatures are nearly unchecked, and the cold values can be much lower still, as Si₃N₄'s was at 100 K.", "at_300_k_w_per_m_k": 0.659, "along_x_y_and_z_at_300_k_w_per_m_k": [0.653, 0.734, 0.589], "by_temperature_w_per_m_k": {"100 K": 0.351, "150 K": 0.471, "200 K": 0.554, "250 K": 0.613, "300 K": 0.659, "400 K": 0.722, "500 K": 0.764, "600 K": 0.792}}, "dielectric_response": {"method": "Perturbation theory in r²SCAN+rVV10 by our DFT code, on a shifted 2×2×2 mesh, with the ions' part from the harmonic modes at Γ. One soft mode can dominate that part in a cell.", "known_error": "These weren't themselves checked against measurements. In 356 oxide cells both constants were a median 2% above those of a method in VASP, whose static constant erred by about 25% against measured oxides. That one was 1.6 to 1.8 times too high for five of nine films with much La or Zr, and only 0.4 to 0.6 of the four highest measured constants, those of Nb₂O₅, SrTa₂O₆, LaLuO₃ and a bismuth borate.", "electronic_dielectric_constant": 2.16, "static_dielectric_constant": 4.3, "mean_born_charges_e": {"Al": 2.73, "B": 2.18, "Ge": 3.21, "O": -1.57, "Si": 3.14}}, "run_times": ["r²SCAN+rVV10 relaxation, perturbation theory with a field and Allen–Feldman sums in our DFT code (100 atoms): 833 s on 16 vCPUs (AMD EPYC)."]}